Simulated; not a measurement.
{"subject": "Segregation of Sn in place of Ru to the Σ5 (310)[001] symmetric tilt boundary of RuAl (CsCl type)", "series": ["Guests in place of Ru at the Σ5 (310)[001] symmetric tilt boundary of RuAl (CsCl type), in which the guest changes", "Sn in place of Ru at the grain boundaries of RuAl (CsCl type), in which the boundary changes"], "method": "Plane-wave PAW r²SCAN, at a cutoff of 450 eV, with no spin–orbit coupling, zero-point energy or entropy. The periodic cell has 156 sites and one guest for every 0.84 nm² of the boundary, 8.9 Å from its images. Its size is fixed, and its second boundary, whose atoms are held, is 12.5 Å away. The learned potential PET-MAD proposed forms at the boundary from 50 starts. r²SCAN relaxed 6 of those forms, mostly the likeliest to be lowest. The perfect crystal, in a cell of 128 sites, was searched likewise. Throughout, the perfect crystal included, the guest replaces one Ru atom. It may prefer another sort of site, which isn't compared here. A guest beside a vacancy wasn't tried, and a large one may lie lower there. Relaxations ran to 0.015 eV/Å, looser than the program's default, on 4 k-points with a Gaussian smearing of 0.25 eV. Each energy is a single point on 26 k-points, at a smearing of 0.15 eV, with a search for lower electronic states, extrapolated to no smearing. In those the program solves a few k-points and interpolates to the rest, which isn't its default, and the search's trials take a coarser mesh. The other cells' meshes are about as dense. The other methods are such single points on r²SCAN's lowest structures, scaled to their own volume of RuAl: PBEsol (360 eV, lengths × 0.9975) and RPBE (360 eV, lengths × 1.0131). Neighbours are an element's atoms up to 1.25 times as far as its nearest. A segregation energy is a form's energy less that of the guest's lowest form in the perfect crystal, so a negative one means that the boundary binds it. The perfect crystal's lowest form was also relaxed in r²SCAN in a cell of 432 sites. That changes its lowest energy by -0.10 eV in r²SCAN, and the segregation energies count from there. PBEsol and RPBE take r²SCAN's change. Whether the guest would dissolve or precipitate isn't tested.", "known_errors": "In our tests on 6 cases in conducting compounds, twice the area moved the lowest segregation energy by 0.03 eV on average (3% of the mean size, and at most 0.05 eV), and the change in the work of separation by 0.02 eV on average (2% of the mean size, and at most 0.03 eV). Harder searches on other potentials found a form over 0.05 eV lower, in the bulk or at the boundary, in 1 of 20 random cases, and on the faces in 1 of 20. The wider cells were of NiAl, RuAl and TiN, the searches were in those, ZrN and TaN, and neither had a silicide or an antisite. ", "lab_check": "Too few measurements could be compared to pass or fail our segregation energies in conducting compounds. Against the only one, a loosely measured free energy in NiAl, r²SCAN bound the guest too strongly, by 438% of the measured size.", "clean_boundary": {"method": "r²SCAN", "crystal": "CsCl type", "sigma": 5, "disorientation_deg": 36.87, "energy_J_m2": 1.424, "excess_volume_A": 0.25, "work_of_separation_J_m2": 3.66, "roomiest_hole_radius_A": 2.05, "roomiest_hole_radius_in_the_bulk_A": 1.67, "repeat_in_coincidence_cells": 1, "found_by": "A search of 759 trials on interatomic potentials, ranked by the learned PET-MAD, varied the grains' slide, the boundary's number of atoms and its repeat, at the crystal's composition. r²SCAN relaxed the lowest candidates, and this is the lowest of those that ended soundly, or the simplest that ties with it."}, "in_the_perfect_crystal": [{"form": "in place of Ru", "r²SCAN": {"site_without_the_guest": {"neighbours": "8 Al at a mean 2.58 Å and 6 Ru at a mean 2.98 Å", "Voronoi_volume_A3": 13.3}, "guest_to_neighbours_A": {"Al": [2.79, 2.79, 2.79, 2.79, 2.79, 2.79, 2.79, 2.79], "Ru": [2.89, 2.89, 2.89, 2.89, 2.89, 2.89]}, "guest_Voronoi_volume_A3": 15.2, "largest_move_of_the_host_A": 0.21, "guest_Bader_charge_e": -0.52, "guest_Hirshfeld_moment_muB": 0.0}, "PBEsol": {"guest_Hirshfeld_moment_muB": 0.0}, "RPBE": {"guest_Hirshfeld_moment_muB": 0.0}}], "at_the_boundary": [{"form": "in place of Ru, 0.3 Å from the plane (the roomiest site)", "such_places_per_nm2": 3.55, "r²SCAN": {"site_without_the_guest": {"neighbours": "3 Al at a mean 2.52 Å and 6 Ru at a mean 2.77 Å", "Voronoi_volume_A3": 15.1}, "guest_to_neighbours_A": {"Al": [2.55, 2.67, 2.83, 3.07], "Ru": [2.58, 2.58, 2.91, 2.91, 3.19, 3.2]}, "guest_Voronoi_volume_A3": 17.1, "largest_move_of_the_host_A": 0.28, "guest_Bader_charge_e": -0.01, "guest_Hirshfeld_moment_muB": 0.0, "segregation_energy_eV": -0.87}, "PBEsol": {"guest_Hirshfeld_moment_muB": 0.0}, "RPBE": {"guest_Hirshfeld_moment_muB": 0.0}}, {"form": "in place of Ru, 0.6 Å from the plane", "such_places_per_nm2": 3.55, "r²SCAN": {"site_without_the_guest": {"neighbours": "8 Al at a mean 2.77 Å and 7 Ru at a mean 3.01 Å", "Voronoi_volume_A3": 14.9}, "guest_to_neighbours_A": {"Ru": [2.72, 2.82, 2.82, 2.94, 2.94, 3.15], "Al": [2.77, 2.77, 2.78, 2.78, 2.94, 2.94, 3.42, 3.42]}, "guest_Voronoi_volume_A3": 16.7, "largest_move_of_the_host_A": 0.23, "guest_Bader_charge_e": -0.11, "guest_Hirshfeld_moment_muB": 0.0, "segregation_energy_eV": 0.31}}, {"form": "in place of Ru, 1.7 Å from the plane", "such_places_per_nm2": 3.55, "r²SCAN": {"site_without_the_guest": {"neighbours": "6 Al at a mean 2.57 Å and 7 Ru at a mean 2.86 Å", "Voronoi_volume_A3": 13.3}, "guest_to_neighbours_A": {"Ru": [2.66, 2.66, 2.91, 3.04, 3.04, 3.08, 3.11], "Al": [2.73, 2.73, 2.76, 2.76, 2.98, 2.98]}, "guest_Voronoi_volume_A3": 16.1, "largest_move_of_the_host_A": 0.36, "guest_Bader_charge_e": -0.18, "guest_Hirshfeld_moment_muB": 0.0, "segregation_energy_eV": 0.38}}, {"form": "in place of Ru, 3.2 Å from the plane", "such_places_per_nm2": 3.55, "r²SCAN": {"site_without_the_guest": {"neighbours": "8 Al at a mean 2.58 Å and 7 Ru at a mean 3.12 Å", "Voronoi_volume_A3": 13.7}, "guest_to_neighbours_A": {"Al": [2.78, 2.78, 2.79, 2.79, 2.79, 2.79, 2.79, 2.79], "Ru": [2.88, 2.89, 2.89, 2.92, 2.95, 3.49, 3.5]}, "guest_Voronoi_volume_A3": 15.8, "largest_move_of_the_host_A": 0.23, "guest_Bader_charge_e": -0.4, "guest_Hirshfeld_moment_muB": 0.0, "segregation_energy_eV": 0.68}}, {"form": "in place of Ru, 1.2 Å from the plane", "such_places_per_nm2": 3.55, "r²SCAN": {"site_without_the_guest": {"neighbours": "8 Al at a mean 2.61 Å and 7 Ru at a mean 3.18 Å", "Voronoi_volume_A3": 14.3}, "guest_to_neighbours_A": {"Al": [2.74, 2.74, 2.79, 2.79, 2.83, 2.83, 2.9, 2.9], "Ru": [2.88, 2.88, 2.89, 2.92, 3.34, 3.34]}, "guest_Voronoi_volume_A3": 16.3, "largest_move_of_the_host_A": 0.29, "guest_Bader_charge_e": -0.42, "guest_Hirshfeld_moment_muB": 0.0, "segregation_energy_eV": 0.73}}, {"form": "in place of Ru, 2.3 Å from the plane (the tightest site)", "such_places_per_nm2": 3.55, "r²SCAN": {"site_without_the_guest": {"neighbours": "8 Al at a mean 2.52 Å and 6 Ru at a mean 3.07 Å", "Voronoi_volume_A3": 12.7}, "guest_to_neighbours_A": {"Al": [2.68, 2.68, 2.7, 2.7, 2.79, 2.79, 2.81, 2.81], "Ru": [2.73, 2.83, 2.92, 2.92, 3.03]}, "guest_Voronoi_volume_A3": 15.0, "largest_move_of_the_host_A": 0.33, "guest_Bader_charge_e": -0.67, "guest_Hirshfeld_moment_muB": 0.0, "segregation_energy_eV": 1.63}}], "lowest_form": {"segregation_energy_eV": {"r²SCAN": -0.87, "PBEsol": -0.97, "RPBE": -0.94}, "agreement": "The methods agree on the sign. In r²SCAN, PBEsol and RPBE the boundary binds the guest. They span 0.10 eV, or 10% of the largest."}, "cohesion": {"method": "The cell is parted at the weakest cut that was found for the clean boundary (others may be as weak) by 13 Å of vacuum, with a dipole correction, and relaxed. The change in the work of separation is the guest's energy on the faces less that in its lowest form at the boundary (Rice and Wang's measure), so a positive one strengthens it and a negative one embrittles it. This is ideal brittle parting, with no plasticity, and it matters only as far as the guest gathers there. r²SCAN relaxed 1 of the potential's forms on the faces.", "lab_check": "Too few measurements could be compared to pass or fail our changes to cohesion in conducting compounds. r²SCAN had the right sign for 0 of 2 guests that mechanical tests find to strengthen NiAl's boundaries, or for 2 of 2 with the guest left where the cut finds it. No other compound was checked.", "doubts": ["Some of these results are doubtful; see the notes after them."], "with_the_guest_in_its_lowest_form_on_or_just_under_either_face": {"form": "in place of Ru, 0.3 Å beyond the outermost plane of a face that ends in Ru", "r²SCAN": {"site_without_the_guest": {"neighbours": "6 Ru at a mean 2.68 Å and 2 Al at a mean 2.99 Å"}, "guest_off_that_site_A": 0.33, "guest_to_neighbours_A": {"Ru": [2.7, 2.7, 2.79, 2.79, 3.07, 3.07], "Al": [3.16, 3.35]}, "largest_move_of_the_host_A": 0.11, "guest_Bader_charge_e": 0.2, "guest_Hirshfeld_moment_muB": 0.07, "change_in_work_function_eV": 0.09, "segregation_energy_eV": -3.46}, "PBEsol": {"guest_Hirshfeld_moment_muB": 0.0}, "RPBE": {"guest_Hirshfeld_moment_muB": 0.0}, "change_in_work_of_separation_eV_per_guest": {"r²SCAN": -2.59, "PBEsol": -2.57, "RPBE": -2.42}, "at_this_coverage": {"r²SCAN": {"J_m2": -0.49, "percent_of_the_clean_work": -13.4}}, "agreement": "The methods agree on the sign. In r²SCAN, PBEsol and RPBE it lowers the work of separation of the boundary. They span 0.17 eV, or 7% of the largest."}, "with_the_guest_left_where_that_cut_finds_it": "the same form", "notes_on_the_results": {"doubts": ["In r²SCAN, PBEsol and RPBE, on the faces, the cell without the guest is magnetic, and the guest can change its moments."]}}, "structure": {"about": "The lowest form at the boundary, relaxed in r²SCAN, in Å, from the guest outwards. The boundary is normal to z.", "cell": [[8.949, 0.0, 0.0], [0.0, 9.433, 0.0], [0.0, 0.0, 25.033]], "atoms": "Sn 0.00 0.00 0.00; Al 0.00 -2.14 -1.38; Ru 1.54 0.71 1.94; Ru -1.54 0.71 1.94; Al 0.00 1.15 -2.41; Al 0.00 2.59 1.15; Ru 1.51 -2.36 0.77; Ru -1.52 -2.37 0.77; Al 0.00 -1.17 2.84; Ru 3.19 0.12 -0.14; Ru -3.20 0.12 -0.14; Ru 1.49 2.76 -0.96; Ru -1.50 2.76 -0.96; Ru 1.49 -0.86 -2.97; Ru -1.49 -0.86 -2.97; Al 2.98 -2.03 -1.28; Al -2.99 -2.03 -1.28; Al 2.98 1.13 -2.34; Al -2.98 1.13 -2.34; Al 3.01 2.51 1.10; Al -3.01 2.51 1.10; Al 0.00 1.75 3.85; Al 2.95 -1.20 2.81; Al -2.95 -1.20 2.81; Al 0.00 -3.88 2.20; Al 0.00 -4.59 -0.34; Ru 1.51 -3.82 -2.14; Ru -1.51 -3.82 -2.15; Ru 1.50 2.00 -4.11; Ru -1.50 2.00 -4.11; Al 0.00 3.77 -3.02; Ru -1.51 3.62 2.84; Ru 1.50 3.62 2.84; Al 0.00 -2.75 -4.03; Al 0.00 0.05 -4.94; Ru 4.47 0.65 2.00; Ru 1.49 -0.15 4.71; Ru -1.50 -0.15 4.71; Ru 4.47 -2.09 0.85; Ru 1.49 -2.96 3.91; Ru -1.49 -2.96 3.91; Al 2.98 1.76 3.87; Al -2.98 1.76 3.87; Ru 4.47 2.75 -0.97; Al 3.00 -3.87 2.20; Al -3.00 -3.87 2.20; Ru 4.47 -0.83 -2.90; Al 2.97 -4.60 -0.33; Al -2.97 -4.60 -0.33; Al 3.00 3.77 -3.02; Al -3.00 3.77 -3.02; Al 2.99 -2.73 -4.01; Al -3.00 -2.73 -4.01; Al 2.99 0.04 -4.93; Al -2.99 0.04 -4.93; Al 0.00 -1.98 5.77; Ru 4.47 -3.80 -2.12; Ru 1.49 -1.80 -5.88; Ru -1.50 -1.80 -5.88; Ru 4.47 1.99 -4.10; Ru 4.47 3.61 2.83; Ru 4.47 -0.16 4.71; Ru 1.49 2.69 5.73; Ru -1.49 2.69 5.73; Al 0.00 4.55 4.79; Al 0.00 0.77 6.59; Ru 4.47 -2.95 3.92; Al 0.00 2.96 -5.96; Al 2.97 -1.99 5.78; Al -2.98 -1.99 5.78; Ru 1.49 -4.66 -4.91; Ru -1.50 -4.66 -4.91; Ru 1.49 1.03 -6.83; Ru -1.50 1.03 -6.83; Al 2.98 4.55 4.80; Al -2.99 4.55 4.80; Al 2.98 0.77 6.60; Al -2.99 0.77 6.59; Al 2.99 2.96 -5.97; Al -2.99 2.96 -5.97; Ru 4.47 -1.80 -5.87; Al 0.00 -3.72 -6.76; Ru 4.47 2.70 5.73; Al 0.00 -0.82 -7.77; Ru 1.48 -1.05 7.63; Ru -1.49 -1.05 7.64; Ru 1.48 -3.90 6.67; Ru -1.49 -3.90 6.67; Ru 4.47 -4.65 -4.91; Ru 4.47 1.03 -6.83; Al 2.98 -3.72 -6.77; Al -2.99 -3.72 -6.77; Al 2.98 -0.82 -7.77; Al -2.99 -0.82 -7.77; Al 0.00 3.68 7.62; Ru 1.49 1.75 8.47; Ru -1.50 1.75 8.47; Ru 1.49 3.87 -7.83; Ru -1.49 3.87 -7.83; Ru 4.47 -1.05 7.63; Al 0.00 1.96 -8.69; Ru 4.47 -3.90 6.67; Al 2.98 3.69 7.62; Al -2.99 3.69 7.62; Al 0.00 -2.97 8.53; Ru 1.49 -2.74 -8.62; Ru -1.49 -2.74 -8.62; Al 2.98 1.96 -8.69; Al -2.99 1.96 -8.69; Al 2.98 -2.97 8.53; Al -2.99 -2.97 8.53; Al 0.00 -0.03 9.52; Ru 4.47 1.75 8.47; Ru 4.47 3.88 -7.84; Ru 1.49 0.11 -9.77; Ru -1.50 0.11 -9.77; Al 2.98 -0.03 9.52; Al -2.99 -0.03 9.52; Ru 4.47 -2.74 -8.62; Al 0.00 -1.87 -10.34; Al 0.00 2.63 10.23; Ru 1.49 -1.90 10.40; Ru -1.50 -1.90 10.40; Al 0.00 -4.53 -9.68; Ru 1.49 4.59 9.58; Ru -1.50 4.59 9.58; Ru 4.47 0.11 -9.77; Al 2.98 -1.87 -10.34; Al -2.99 -1.87 -10.34; Al 2.98 2.63 10.23; Al -2.99 2.63 10.23; Al 2.98 -4.53 -9.68; Al -2.99 -4.53 -9.68; Ru 1.49 3.07 -10.61; Ru -1.49 3.07 -10.61; Ru 4.47 -1.90 10.40; Al 0.00 1.25 -11.44; Ru 4.47 4.59 9.58; Ru 1.49 0.97 11.57; Ru -1.49 0.97 11.57; Al 0.00 -3.65 11.22; Al 2.98 1.25 -11.44; Al -2.99 1.25 -11.44; Ru 4.47 3.07 -10.61; Al 2.98 -3.65 11.22; Al -2.99 -3.65 11.22; Al 0.00 -1.06 12.17; Ru 1.49 -3.60 -11.69; Ru -1.49 -3.60 -11.69; Ru 4.47 0.97 11.57; Al 2.98 -1.06 12.17; Al -2.99 -1.06 12.17; Ru 0.00 3.69 12.43; Ru 4.47 -3.60 -11.69; Ru 2.98 3.69 12.43; Ru -2.99 3.69 12.43"}, "run_times": ["relaxations with the learned potential PET-MAD, which propose the guest's sites, 3 runs (128 to 156 atoms): 49 to 343 s each on 16 vCPUs (AMD EPYC).", "r²SCAN relaxation, 11 runs (128 to 156 atoms): 68 to 352 s each on 8 vCPUs (AMD EPYC).", "r²SCAN single point, with a search for lower electronic states, in the DFT code (128 atoms): 162 s on 16 vCPUs (AMD EPYC).", "r²SCAN single point, with a search for lower electronic states, in the DFT code, 9 runs (128 to 156 atoms): 28 to 248 s each on one H200.", "PBEsol stresses of the perfect crystal, for its lattice, in the DFT code (2 atoms): 5 s on 16 vCPUs (AMD EPYC).", "PBEsol single point, with a search for lower electronic states, in the DFT code, 6 runs (128 to 156 atoms): 16 to 115 s each on one H200.", "RPBE stresses of the perfect crystal, for its lattice, in the DFT code (2 atoms): 5 s on 16 vCPUs (AMD EPYC).", "RPBE single point, with a search for lower electronic states, in the DFT code, 4 runs (128 to 156 atoms): 21 to 67 s each on one H200.", "RPBE single point, with a search for lower electronic states, in the DFT code, 2 runs (128 to 156 atoms): 20 to 21 s each on one H100.", "r²SCAN single point, with a search for lower electronic states, in the DFT code, 5 runs (128 to 432 atoms): 35 to 188 s each on one H100.", "r²SCAN relaxation, in which at least one calculation stopped for want of memory: 240 s on 8 vCPUs (AMD EPYC).", "r²SCAN relaxation (156 atoms): 448 s on 16 vCPUs (AMD EPYC).", "r²SCAN relaxation, 3 runs (156 atoms): 26 to 31 s each on one H200.", "r²SCAN single point, with a search for lower electronic states, in the DFT code (156 atoms): 3,758 s on 32 vCPUs (AMD EPYC).", "r²SCAN relaxation (432 atoms): 17 s on one H100."]}